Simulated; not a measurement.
{"formula": "HfSe2", "space_group": "P-3m1", "property": "point defect", "of": {"defect": "Br on Se's site"}, "method": {"name": "HSE06 supercell at one k-point, with the atoms relaxed from where r²SCAN+rVV10 left them after a search in PBEsol, and corrected for its size, with r²SCAN+rVV10's changes of energy in a larger supercell of 108 atoms", "program": "VASP 6.6.1, with our DFT code for the band gap and the permittivities, our DFT code for the step to the valence-band top and the gap's change on relaxing, and pydefect 0.10.1 for the correction", "known_error": "Twenty donors' levels were 0.13 eV from measured ones on average, but the eight deeper than 0.1 eV were 0.3 off and the worst 1.2; those tests had no larger supercell and no relaxation in the hybrid. Any check of this hybrid's levels against measurement, here or in the notes, used r²SCAN's step from the supercell's highest filled level to the valence-band top. None was repeated with the hybrid's own step, which is used here. That step is calculated in our DFT code, and is taken to be the same in VASP. VASP's relaxation of the perfect crystal in the hybrid isn't borne out by our DFT code, in which it raises the energy by 0.3 meV per atom, so its effect on the band edges is unsure."}, "notes": ["Charges from +1 to −1 were calculated, in a supercell of 54 atoms whose images lie 11.3 Å apart. There, at one mean-value k-point, away from Γ, VASP relaxed eight defect structures with PBEsol, and then, with r²SCAN+rVV10, the best at each charge that the defect held. A relaxation stops, often at its first step in the second functional, once it is predicted to gain under 4 meV more in the first or 8 meV in the second, and that gain is counted. One that runs out of steps may have up to 50 meV left. The size correction (after Kumagai and Oba) uses a static permittivity of 6 to 44 by axis.", "Only the nearest neighbours are listed, so longer bonds may be left out.", "A shallow level's depth isn't the hybrid's own, since the model takes its mass and permittivity from the study in r²SCAN.", "The remaining notes are on the crystal's structure and ground state.", "With spin–orbit coupling a gap in r²SCAN+rVV10 is usually too narrow, so it needn't be nearer the real one than the gap without."], "caution": "The crystal's structure or ground state is in some doubt; see the notes after the results.", "structure": {"cell": {"a": 3.752, "c": 6.207}, "sites": [["Hf", "1a", 0, 0, 0], ["Se", "2d", "1/3", "2/3", 0.2511]], "relaxed_in": "r²SCAN+rVV10", "starting_structure": "a calculated one from the Materials Project"}, "values": {"host_band_gap_eV": 1.18, "stable_charges": [1, 0], "further_charges_may_be_stable": true, "transition_levels": [{"charges": "+1/0", "above_valence_band_eV": 1.17, "below_conduction_band_eV": 0.01, "kind": "shallow donor"}]}, "ground_state": {"method": "r²SCAN+rVV10", "program": "our DFT code", "energy_above_hull_meV_per_atom": 0, "magnetic_order": "none"}, "notes_on_the_results": {"notes": ["VASP then relaxed the perfect cell and two of the defect's structures in HSE06, on the same lattice but without dispersion forces. The perfect cell's atoms moved by up to 0.01 Å, which gained 0.02 eV, and the defect's structures were given the same moves beforehand. The valence-band top is the perfect cell's highest level, moved by HSE06's own step from its k-point to the true top. The gap of 1.18 eV is HSE06's by our DFT code on r²SCAN's structure, plus the 0.02 eV by which relaxing widened it in the crystal's own cell. These values leave out spin–orbit coupling, which narrows the ground state's gap by 0.18 eV. The step from the perfect cell's highest filled level to the valence-band top is 0.29 eV, by two HSE06 runs in our DFT code: the relaxed perfect supercell at its one k-point, and the crystal's own cell on a k-mesh, with its atoms given that part of the supercell's moves which keeps the crystal's symmetry. Having only one k-point shifts that level, usually downwards through the exact exchange, and counting the step from it cancels that error.", "With r²SCAN+rVV10, VASP also relaxed the states that are stable or nearly so in a larger supercell, of 108 atoms whose images lie 14.4 Å apart, and corrected them likewise. That changed their energies by −0.06 eV at +1. HSE06 wasn't run in that cell, and its energies at those charges are given the same changes.", "As the Fermi level rises through the gap, the defect's charge goes from +1 to 0. (+1/0) is shallow: no deeper state of its electron was found, and a hydrogen-like model with a calculated band mass of 0.5 free-electron masses binds it by roughly 0.013 eV. No negative state was found to be stable in the gap.", "At a charge of +1, it has 3 Hf at 2.81 Å, where Se had 3 Hf at 2.66 Å.", "The defect's own relaxation in HSE06 gained 0.00 eV at +1 and 0.01 eV at 0.", "At a charge of −1 each of the search's usual starting structures that settled in PBEsol left the extra electrons in its conduction band, which lies too low, or just below it, in an orbital that reaches far from the defect. In the perfect supercell, the best of nine other k-points puts the lowest empty level 0.31 eV higher than the usual one does. So four distorted starting structures were relaxed again at that k-point, whose total energies can't be set against the usual one's. None gave a settled structure with those electrons localised below the usual k-point's conduction band. A DX centre isn't ruled out.", "The remaining notes are on the crystal's structure and ground state.", "At its size, the gap in r²SCAN+rVV10 is typically 20 to 40% too narrow, by our tests, and can be under half the real one."]}, "run_times": {"this_property": ["Our DFT code, r²SCAN single point, 2 runs (3 atoms): 5 s (144 k-points) and 8 s (600 k-points) on 4 vCPUs (AMD EPYC).", "Our DFT code, r²SCAN single point with band energies, 4 runs (3 atoms): from 5 s (320 k-points, bands at 15 k-points) to 7 s (320 k-points, bands at 207 k-points) on 4 vCPUs (AMD EPYC), summing to 23 s.", "Our DFT code, HSE06 single point with band energies (3 atoms, 243 k-points, bands at 4 k-points): 40 s on 16 vCPUs (AMD EPYC).", "Our DFT code, r²SCAN DFPT Γ-point phonons, permittivity and Born charges with their ground state (3 atoms, 243 k-points, 1,125-point k-mesh for the density and further k-points of its own for the field's response): 58 s on 4 vCPUs (AMD EPYC).", "pydefect, finite-size charge corrections, 9 runs: 2 to 3 s each on 4 vCPUs, summing to 23 s.", "Our DFT code, HSE06 single point of the perfect supercell for the step to the valence-band top (54 atoms, 1 k-point): 33 s on 16 vCPUs (Intel Xeon).", "Our DFT code, HSE06 single point with band edges, on the relaxed atoms, for the step to the valence-band top (3 atoms, 256 k-points): 12 s on 16 vCPUs (Intel Xeon).", "Our DFT code, HSE06 single point with band edges for the step to the valence-band top (3 atoms, 256 k-points): 10 s on 16 vCPUs (Intel Xeon).", "Its runs, timed or not, include those on the perfect crystal, and the semilocal search for the defect's structures."]}}